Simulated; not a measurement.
{"formula": "Rb3Np3ZrSe8", "space_group": "R-3m", "property": "magnetic ground state among collinear orders", "method": {"name": "r²SCAN+rVV10", "program": "dft", "known_error": "On compounds of Ce, Yb and the actinides in our tests, it told rightly whether a magnet has a net moment or is an antiferromagnet in 29 of 41, and gave moments to 30 of 43 that have no magnetic order."}, "notes": ["The moments are spins alone, and a site's is that within a sphere whose radius is about 0.4 of its atom's shortest bond.", "A label such as Se1 counts that element's sites, in the structure's order.", "The values with spin–orbit coupling rest on a further run, with no atom moved and the spins started along c. All the others leave it out. A small change in an actinide's spin doesn't show that the coupling matters little.", "A partly filled 5f shell has several states in r²SCAN, and a calculation can end in one that is up to 0.1 eV per atom above the lowest, with another gap and another ranking of the magnetic orders.", "The moments on neptunium are the spins alone, without the orbital moment, which opposes the spin and is usually as large or larger. The real moments on neptunium, and their order, may be quite different, or they may vanish.", "r²SCAN puts the filled 5f levels of neptunium too high and the empty ones too low, so the real gap may be much wider than r²SCAN's.", "The ground state's two gaps alone don't show whether spin–orbit coupling has inverted the bands.", "With spin–orbit coupling a gap in r²SCAN+rVV10 is usually too narrow, unless the bands are inverted, so it needn't be nearer the real one than the gap without."], "caution": "Some of these results are doubtful; see the notes after them.", "structure": {"cell": {"a": 8.415, "c": 24.062}, "sites": [["Rb", "9d", 0.5, 0, 0.5], ["Np", "9e", 0.5, 0, 0], ["Zr", "3a", 0, 0, 0], ["Se", "6c", 0, 0, 0.2659], ["Se", "18h", 0.1559, 0.8441, 0.0636]], "relaxed_in": "r²SCAN+rVV10", "starting_structure": "a calculated one from the Alexandria database"}, "values": {"magnetic_order": "ferromagnetic", "kind_of_order_is_decided_in_this_method": false, "net_moment_μB_per_formula_unit": 12.0, "magnetisation_T": 0.28, "site_moments_μB": {"Np": 3.72, "Zr": 0.08, "Se1": -0.05}, "with_spin_orbit": {"sizes_of_spin_moments_μB": {"Np": 3.56}, "net_spin_moment_μB_per_formula_unit": 11.64}, "without_it_on_the_same_k_points": {"sizes_of_spin_moments_μB": {"Np": 3.72}, "net_spin_moment_μB_per_formula_unit": 12.0}, "list_of_orders": null}, "ground_state": {"method": "r²SCAN+rVV10", "program": "dft", "energy_above_hull_meV_per_atom": 4}, "notes_on_the_results": {"notes": ["The magnetic order is undecided, since the lowest states are too close to rank with confidence. One of them has opposed spins and no net moment, and the values are for another.", "This is the lowest state found from six collinear starts. With the full k-points, and relaxed only where that promised a gain, the best other state lies within 0.1 meV per Np of it. The gap depends on the order: in r²SCAN+rVV10 and on the same k-points, another state, with opposed spins and no net moment, has a gap that is 0.08 eV wider.", "The runs that ranked the magnetic orders may have filled the f orbitals differently, so the energies of the first, rougher runs aren't listed.", "A run with spin–orbit coupling can settle in several states, so it was started both afresh and from the saved density of a run without the coupling. The start from the density gives the values with the coupling, since it ended 152 meV per Np atom below the fresh start, which had no gap, or one under 0.05 eV. These starts can't rule out a still lower state. Each run that read the density was on the DFT code, and its time includes a repeat of the run that saved it."]}}